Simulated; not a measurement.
{"formula": "KUS2", "space_group": "R-3m", "property": "orbital make-up of the electronic states", "method": {"name": "r²SCAN+rVV10, with Löwdin's projections of the states", "program": "our DFT code", "known_error": "In our tests on 61 crystals, our DFT code and VASP agreed within 0.05 eV on a centre and 1 point on a share nine times in ten, but another choice of orbitals often changes a share by 10 to 60% of itself, and typically moves a centre by 0.1 eV, or by 0.3 for an early metal's d and 0.7 for a metal's p."}, "notes": ["Our DFT code projects the states on free atoms' orbitals, made orthogonal by Löwdin's method, and our own script averages over energy, so counts and shares are approximate.", "A shell's centre is the mean energy of the middle 80% of its filled states, over all its element's atoms, and its marks are the means around their 10% and 90% points. Its count includes its share of the bonds, so a formally empty shell has one too.", "Energies are from the Fermi level, and states are counted down to −12 eV, or −17 for K 3p, U 6d and S 3p. A shell may have gaps between its marks, so its centre is a mean and needn't be a level. Weight in a distant band can pull a mark far out, and the centre too.", "In reality the 5f states of U are much changed by spin–orbit coupling and by correlation, which are left out, so their figures are only a rough guide.", "Densities of states are of both spins, and are converged to about 5%, except beside narrow peaks and in dips. Those at the Fermi level are averaged over about 0.1 eV, so beside a steep edge they take in its tail.", "The empty d shell of K isn't projected on, though those of Ca, Sr and Ba are. So the other atoms' figures take in part of that weight, and can read up to about a fifth higher than they would beside one of those three.", "The rest of the states lies in shells that aren't named, such as most elements' outer s, or in no orbital, as between the atoms. Most metals' empty p shells aren't projected on, so their neighbours' counts and shares take in part of that weight.", "The d shell of U is wide enough to take in part of the neighbours' states, so its weight in the filled states and at the Fermi level can be too high.", "The remaining notes are on the crystal's structure and ground state.", "A partly filled 5f shell has several states in r²SCAN, and a calculation can end in one that is up to 0.1 eV per atom above the lowest, with another gap and another ranking of the magnetic orders.", "The ground state's moments on uranium are the spins alone, without the orbital moments that spin–orbit coupling brings. The real moments on uranium, and their order, may be quite different, or they may vanish.", "r²SCAN puts the filled 5f levels of uranium too high and the empty ones too low, which can close a gap, and then makes its magnetic order unreliable.", "r²SCAN+rVV10 can give a metal moments that are too large, or that the real one lacks, and can choose the wrong order."], "caution": "The crystal's structure or ground state is in some doubt; see the notes after the results.", "structure": {"cell": {"a": 4.075, "c": 22.121}, "sites": [["K", "3a", 0, 0, 0], ["U", "3b", 0, 0, 0.5], ["S", "6c", 0, 0, 0.2371]], "relaxed_in": "r²SCAN+rVV10", "starting_structure": "a calculated one from the Alexandria database"}, "values": {"filled_shells": {"K 3p": {"electrons_per_atom": 6.0, "centre_eV": -15.23, "lower_mark_eV": -15.4, "upper_mark_eV": -14.9}, "U 6d": {"electrons_per_atom": 2.1, "centre_eV": null, "lower_mark_eV": null, "upper_mark_eV": -1.7}, "U 5f": {"electrons_per_atom": 3.0, "centre_eV": -0.88, "lower_mark_eV": -3.1, "upper_mark_eV": -0.3}, "S 3p": {"electrons_per_atom": 4.7, "centre_eV": -4.03, "lower_mark_eV": -5.1, "upper_mark_eV": -3.3}}, "states_at_the_fermi_level_per_eV_per_atom": 0.11, "mean_states_per_eV_per_atom_in_ranges_from_the_fermi_level": {"−1.5 to 0 eV": 0.5, "−0.3 to 0 eV": 0.31, "0 to 0.3 eV": 0.17, "0 to 1.5 eV": 0.99}, "shares_at_the_fermi_level_percent": {"U 5f": 65, "U 6d": 19, "S 3p": 12, "the rest": 4}, "states_at_the_fermi_level_per_eV_per_atom_of_its_element": {"U 6d": 0.084, "U 5f": 0.29, "S 3p": 0.027}}, "ground_state": {"method": "r²SCAN+rVV10", "program": "our DFT code", "energy_above_hull_meV_per_atom": 0, "magnetic_order": "ferromagnetic", "kind_of_order_is_decided_in_this_method": false}, "notes_on_the_results": {"notes": ["Part of U 6d lies far down, among the s bands, which pull its lower mark down to −13.6 eV, and can pull its centre too, which comes out at −5.31 eV, so neither is given as a value.", "Within 1.5 eV of the Fermi level the density of states, per eV and atom and averaged over about 0.1 eV, is highest (1.94) at +1.40 eV. Unaveraged, it is under 0.002, as in a gap or a very light band, from about −3.03 to −0.98 eV.", "The remaining notes are on the crystal's structure and ground state.", "The magnetic order is undecided, since the lowest states are too close to rank with confidence.", "The ground state's bands, in r²SCAN+rVV10, touch or overlap only slightly, and that functional can close a real gap."]}, "run_times": {"this_property": ["Our DFT code, r²SCAN+rVV10 single point with density of states (4 atoms, 10×10×10 k-mesh, 19×19×19 k-mesh for the density of states, spin-polarised): 57 s on 16 vCPUs (Intel Xeon)."]}}